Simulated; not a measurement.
{"formula": "HfFeRuAl", "space_group": "F-43m", "property": "Bader charges", "method": {"name": "r²SCAN, with Bader's analysis of the density", "program": "our DFT code", "known_error": "In our tests on over 100 crystals, our DFT code's and VASP's mean charges of an element differed by 0.01 e in the median, and by about 0.3 e at most, in perchlorates, where our DFT code's match a calculation with all the electrons."}, "notes": ["A Bader charge is not an oxidation state: in a salt it's usually smaller, and in an alloy it also counts how the atoms share the space.", "Our own script averages the atoms' charges, and gives any maximum of the density on a bond between two like atoms of a non-metal or metalloid to those atoms.", "Electrons between the atoms, as in an electride, count as an atom's unless the density has a maximum there.", "The values leave out spin–orbit coupling.", "The remaining notes are on the crystal's structure and ground state.", "r²SCAN puts the magnetic metals Cr, Fe and Co too low in energy beside many of their compounds, so one that has been made can seem unstable, most of all where that element is among its competing phases.", "r²SCAN can give a metal moments that are too large, or that the real one lacks, and can choose the wrong order."], "caution": "The crystal's structure or ground state is in some doubt; see the notes after the results.", "structure": {"cell": {"a": 6.178}, "sites": [["Hf", "4a", 0, 0, 0], ["Fe", "4c", 0.25, 0.25, 0.25], ["Ru", "4d", 0.75, 0.75, 0.75], ["Al", "4b", 0.5, 0.5, 0.5]], "relaxed_in": "r²SCAN", "starting_structure": "a calculated one from the Open Quantum Materials Database"}, "values": {"mean_charges_e": {"Hf": 1.47, "Fe": -0.75, "Ru": -2.17, "Al": 1.45}, "mean_basin_volumes_Å3": {"Hf": 12.6, "Fe": 15.5, "Ru": 22.9, "Al": 7.9}}, "ground_state": {"method": "r²SCAN", "program": "our DFT code", "energy_above_hull_meV_per_atom": 116, "magnetic_order": "antiferromagnetic"}, "notes_on_the_results": {"notes": ["The remaining notes are on the crystal's structure and ground state.", "A non-collinear magnetic order, of which none was calculated, is likely to be lower.", "In its magnetic order, a distortion strains the crystal by up to 2.8%, which is averaged out in the structure that is given."]}, "run_times": {"this_property": ["Our DFT code, r²SCAN single point with Bader charges (16 atoms, 392 k-points, spin-polarised): 97 s on 16 vCPUs (AMD EPYC)."]}}